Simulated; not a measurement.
{"formula": "GaAlTe2", "space_group": "P-6m2", "property": "electric field gradients and quadrupole couplings", "method": {"name": "r²SCAN+rVV10", "program": "dft", "known_error": "In our tests on 74 crystals, 83 quadrupole couplings of various elements lay typically 10% from the measured ones, and within 25% four times in five, though small ones can be far off."}, "notes": ["The gradients are for atoms at rest. Vzz is the tensor's principal value of largest size. A coupling is the size of eQVzz/h, for the isotope's tabulated quadrupole moment Q (Stone, IAEA, INDC(NDS)-0833, 2021). A site's number counts its element's sites in the structure's order.", "Spin–orbit coupling is left out, which can move the gradients at and beside Te. In our tests it moved some heavy elements' by next to nothing, and Bi's in Bi₂Se₃ by over half.", "The remaining notes are on the crystal's structure and ground state.", "Without spin–orbit coupling, a narrow gap in r²SCAN+rVV10 of a compound of Sb, Te, Hg or Tl can be too wide as well as too narrow."], "caution": "The crystal's structure or ground state is in some doubt; see the notes after the results.", "structure": {"cell": {"a": 4.076, "c": 17.142}, "sites": [["Ga", "2g", 0, 0, 0.0708], ["Al", "2h", "1/3", "2/3", 0.4253], ["Te", "2g", 0, 0, 0.3513], ["Te", "2i", "2/3", "1/3", 0.144]], "relaxed_in": "r²SCAN+rVV10", "starting_structure": "a calculated one, made by putting other elements into a structure from the Materials Project or the Crystallography Open Database and relaxing it with the learned potential PET-OMat"}, "values": {"sites": {"Ga": {"Vzz_1e21_V_per_m2": -7.85, "asymmetry": 0.0, "isotope": "69Ga", "quadrupole_coupling_size_MHz": 32.5, "highest_NQR_line_MHz": 16.2}, "Al": {"Vzz_1e21_V_per_m2": -3.36, "asymmetry": 0.0, "Vzz_axis": "along c (towards a neighbouring Al)", "isotope": "27Al", "quadrupole_coupling_size_MHz": 11.9, "highest_NQR_line_MHz": 3.57}, "Te1": {"Vzz_1e21_V_per_m2": -13.2, "asymmetry": 0.0}, "Te2": {"Vzz_1e21_V_per_m2": -17.3, "asymmetry": 0.0}}}, "ground_state": {"method": "r²SCAN+rVV10", "program": "dft", "energy_above_hull_meV_per_atom": 14, "magnetic_order": "none"}, "notes_on_the_results": {"notes": ["By Löwdin's projections, Al's p orbital along the axis of Vzz holds 0.80 electrons, and the two across it 0.55 each on average. These counts move charge from anions to cations, so they compare only between sites with like neighbours, and to about 0.03 electron. In our tests such counts followed large changes of a gradient, but not always those of about 10%.", "The remaining notes are on the crystal's structure and ground state.", "The crystal lies 14 meV per atom above another structure of this formula, one from our own calculations in space group Cm."]}, "run_times": {"this_property": ["r²SCAN+rVV10 single point with electric field gradients (8 atoms, 243 k-points): 17 s on 4 vCPUs (AMD EPYC).", "r²SCAN+rVV10 single point (8 atoms, 243 k-points): 23 s on 4 vCPUs (AMD EPYC).", "Together these used 2.7 vCPU-minutes."]}}